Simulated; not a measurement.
{"film": "amorphous InGaZnO₄ (cooled at 270 K/ps)", "defect": "an oxygen vacancy", "method": "Plane-wave PAW DFT in VASP 6.6.1, with the potentials In_d, Ga_d_GW, Zn, O and H, at 450 eV, in a periodic amorphous cell of about 72 metal atoms, made self-consistent at the one k-point (¼, ¼, ¼). Each run begins with a rough one in PBEsol, which in a charged cell gives a BRMIX warning, as it starts from neutral atoms. Every run is a single point at a structure that r²SCAN relaxed in our DFT code, in a cell that a learned potential had quenched. A defect's structure is a minimum from a search about one site. It needn't be the lowest there, nor its charge the stable one. The cell has one defect for about 100 O, and a uniform background cancels any charge. Its O are matched to the perfect film's by the least movement, which also names any vacant site, and a distance from the defect is from the nearest of that site and its H. r²SCAN and LAK are meta-GGAs, and HSE06 is a screened hybrid. A hyperfine coupling, as ESR or ENDOR sees it, is between the cell's one unpaired electron and a nucleus, with the atoms at rest, scalar relativity and no spin–orbit coupling. It has an isotropic (Fermi contact) part and a dipolar one, and its principal values include both. The core's polarisation is included for O, and left out for the metals. The nuclear g-factors are 5.586 for ¹H, −0.758 for ¹⁷O, 1.231 for ¹¹⁵In, 1.344 for ⁶⁹Ga and 0.350 for ⁶⁷Zn, from PySCF's table. An atom's spin is that within its own sphere, so the atoms' spins add up to less than one, and H's small sphere holds only about 37% of a neutral H atom's. The spread is the share of the atoms over which the spin lies, by the participation ratio of their spins' sizes. The pattern's standard deviation is that in field of all the ESR lines together, resolved splittings included, from the couplings of all the cell's In, Ga and H, taken as those isotopes, over all directions, at a g of 2 and in a much greater field. It isn't one line's width, and where one nucleus gives most of it, ESR may see separate lines. In, Ga and Zn count as bonded to O within 2.65, 2.35 and 2.5 Å, and to H within 2.45, 2.2 and 2.25, and H to O within 1.3.", "film's_making": "The film is modelled by 8 cubic, periodic and stoichiometric cells of 168 atoms, with no surface and no hydrogen of their own. A learned potential cooled each from a melt, at 270 K/ps from 1,900 to 700 K, at no pressure. r²SCAN relaxed the cells to zero pressure, though a cube keeps a shear stress of about 1 GPa, and aged them: it put a vacancy (neutral, and +2) or a proton at each O, or a hydride beside each metal atom, relaxed, undid that and relaxed again, and kept any form that was over 0.04 eV lower with no O–O or metal–metal bond. A wider search can still find lower ones. A sputtered or ALD film isn't made so, and its structure may differ.", "known_errors": "Such a form is almost never the stable one, and many sites have none. Of about 2,100, 99% lay over the mean of the two neighbouring charges in HSE06, and a neutral H atom by 1.7 to 3.2 eV. In eight small radicals in r²SCAN, each element's largest principal values were on average within 3% of those of PySCF with all electrons. In another, whose spin lies in a p orbital of O, r²SCAN's isotropic part there was 50% too large, and HSE06's 4%. At a Zn with spin in its d shell, the core's term that is left out can exceed the isotropic coupling. In six defects' cells in r²SCAN, four k-points moved the largest isotropic coupling by at most 3%, though in three the gap closed, so a larger cell, which wasn't tried, might not hold the electron so. LAK's and HSE06's values are at r²SCAN's structure, and would differ at their own. No second code has repeated a film.", "lab_check": "Against the largest principal values at ten nuclei, of interstitial Zn in ZnSe, H in CaF₂, muonium in MgO and the radicals ZnH, GaO and InO, HSE06's median miss was 5%, with eight within 30%, which passes our bars of 15% and three quarters. r²SCAN's was 5%, and LAK's 6%. But the only Ga and In among them, in GaO and InO, were 46 and 68% too small in HSE06, 30 and 44% in r²SCAN, and 10 and 12% in LAK. We found no measured coupling of a vacancy, or in a film.", "series": "Hyperfine couplings: oxygen vacancies in amorphous InGaZnO₄ (cooled at 270 K/ps)", "cell": {"name": "cell 7, site 145", "atoms_with_no_defect": "In24 Ga24 Zn24 O96", "side_Å": 12.9, "film's_density_g/cm³": 5.75}, "charge": "+1", "metals_about_the_vacant_site_in_the_perfect_film": "In2GaZn", "atoms_within_4_Å_of_the_defect_or_described_below,_by_their_numbers_in_this_cell,_xyz_in_Å": "the vacant site: 0.00 0.00 0.00; In 6: 1.08 0.34 1.56; Zn 63: 1.11 0.89 -1.87; O 98: -0.12 2.09 1.24; O 157: 0.43 -0.86 -2.38; O 165: -0.27 2.34 -1.33; In 9: -2.01 1.92 -0.08; O 120: 1.41 -2.78 -0.12; O 109: -3.08 0.20 -0.60; O 89: -1.37 -2.52 -1.31; O 124: -0.25 0.23 3.17; Ga 26: 0.55 -2.71 -1.75; O 138: 2.68 -1.09 1.86; Ga 35: 0.42 3.42 0.10; O 74: 3.27 -0.70 -1.12; In 10: -2.57 -1.08 -2.18; Ga 31: 2.98 -1.92 0.22; O 95: -1.03 -2.55 2.61; O 113: -2.61 2.02 2.03; O 103: 2.94 1.92 -1.77; O 150: 2.46 1.56 2.65; In 21: 2.51 -2.10 3.67", "about_this_form": ["In r²SCAN this form's highest filled level lies over the conduction edge or within 0.6 eV of it, so in a larger cell the band may take its electrons."], "electrons": "one more than O²⁻, OH⁻, H⁻ and H₂ need", "spin's_spread": {"r²SCAN": 0.037, "LAK": 0.036, "HSE06": 0.029}, "atom_with_the_most_spin_in_its_sphere": {"r²SCAN": "In 6", "LAK": "In 6", "HSE06": "In 6"}, "nuclei,_which_are_any_H_and_the_atoms_with_the_most_spin_or_contact_density": [{"nucleus": "¹¹⁵In of atom 6", "neighbours": "O at 2.10, 2.13, 2.15 and 2.17 Å; nearest metal Zn at 3.15 Å", "from_the_defect_Å": 1.93, "in_the_perfect_film": "O at 2.05, 2.08, 2.09, 2.15 and 2.20 Å; nearest metal Zn at 3.18 Å", "moved_from_there_Å": 0.16, "spin_in_s,_p_and_d": {"r²SCAN": "0.143 0.076 0.004", "LAK": "0.153 0.082 0.001", "HSE06": "0.170 0.077 0.007"}, "isotropic_coupling_MHz": {"r²SCAN": 4506, "LAK": 4628, "HSE06": 4848}, "principal_values_MHz": {"r²SCAN": [4429, 4435, 4654], "LAK": [4542, 4552, 4789], "HSE06": [4763, 4771, 5010]}}, {"nucleus": "¹⁷O of atom 98", "neighbours_(and_how_many_O_each_metal_has)": "Ga at 1.83 Å (4 O), In at 2.15 Å (4 O), In at 2.22 Å (6 O), In at 2.31 Å (5 O)", "from_the_defect_Å": 2.43, "in_the_perfect_film": "Ga at 1.82 Å (4 O), In at 2.19 Å (6 O), In at 2.20 Å (5 O), In at 2.24 Å (6 O)", "moved_from_there_Å": 0.24, "spin_in_s,_p_and_d": {"r²SCAN": "0.010 0.066 0.000", "LAK": "0.010 0.071 0.000", "HSE06": "0.011 0.066 0.000"}, "isotropic_coupling_MHz": {"r²SCAN": -91, "LAK": -92, "HSE06": -97}, "principal_values_MHz": {"r²SCAN": [-78, -78, -116], "LAK": [-79, -80, -118], "HSE06": [-83, -83, -124]}}, {"nucleus": "¹⁷O of atom 138", "neighbours_(and_how_many_O_each_metal_has)": "Ga at 1.87 Å (4 O), In at 2.08 Å (5 O), In at 2.17 Å (4 O), Zn at 2.37 Å (6 O)", "from_the_defect_Å": 3.44, "in_the_perfect_film": "Ga at 1.86 Å (4 O), In at 2.12 Å (5 O), In at 2.15 Å (5 O), Zn at 2.42 Å (6 O)", "moved_from_there_Å": 0.06, "spin_in_s,_p_and_d": {"r²SCAN": "0.009 0.053 0.000", "LAK": "0.009 0.058 0.000", "HSE06": "0.010 0.055 0.000"}, "isotropic_coupling_MHz": {"r²SCAN": -81, "LAK": -81, "HSE06": -87}, "principal_values_MHz": {"r²SCAN": [-70, -70, -102], "LAK": [-71, -71, -102], "HSE06": [-76, -76, -109]}}, {"nucleus": "⁶⁷Zn of atom 63", "neighbours": "O at 1.95, 2.07, 2.09 and 2.11 Å; nearest metal Zn at 2.75 Å", "from_the_defect_Å": 2.35, "in_the_perfect_film": "O at 1.97, 2.06, 2.08, 2.11 and 2.28 Å; nearest metal Zn at 2.77 Å", "spin_in_s,_p_and_d": {"r²SCAN": "0.010 0.008 0.006", "LAK": "0.008 0.007 0.008", "HSE06": "0.010 0.009 0.005"}, "isotropic_coupling_MHz": {"r²SCAN": 44.4, "LAK": 36.6, "HSE06": 44.5}, "principal_values_MHz": {"r²SCAN": [41.6, 42.7, 48.8], "LAK": [33.4, 34.7, 41.7], "HSE06": [41.8, 42.6, 49.1]}}, {"nucleus": "¹¹⁵In of atom 21", "neighbours": "O at 2.02, 2.03, 2.08, 2.29 and 2.44 Å; nearest metal In at 3.17 Å", "from_the_defect_Å": 4.91, "in_the_perfect_film": "O at 2.02, 2.05, 2.12, 2.28 and 2.31 Å; nearest metal In at 3.16 Å", "moved_from_there_Å": 0.04, "spin_in_s,_p_and_d": {"r²SCAN": "0.005 0.002 0.000", "LAK": "0.004 0.001 0.000", "HSE06": "0.005 0.002 0.000"}, "isotropic_coupling_MHz": {"r²SCAN": 150, "LAK": 120, "HSE06": 138}, "principal_values_MHz": {"r²SCAN": [148, 148, 155], "LAK": [118, 118, 125], "HSE06": [135, 135, 143]}}, {"nucleus": "¹¹⁵In of atom 9", "neighbours": "O at 2.09, 2.11, 2.18, 2.20 and 2.31 Å; nearest metal Ga at 2.86 Å", "from_the_defect_Å": 2.78, "in_the_perfect_film": "O at 2.11, 2.21, 2.23, 2.23, 2.24 and 2.36 Å; nearest metal Ga at 2.93 Å", "moved_from_there_Å": 0.49, "spin_in_s,_p_and_d": {"r²SCAN": "0.005 0.000 0.000", "LAK": "0.004 0.000 0.000", "HSE06": "0.004 0.000 0.000"}, "isotropic_coupling_MHz": {"r²SCAN": 145, "LAK": 114, "HSE06": 123}, "principal_values_MHz": {"r²SCAN": [144, 144, 147], "LAK": [113, 114, 116], "HSE06": [121, 122, 125]}}], "ESR_pattern's_standard_deviation_mT": {"whole": {"r²SCAN": 463.2, "LAK": 475.5, "HSE06": 498.1}, "without_the_nucleus_that_adds_most": {"r²SCAN": 27.3, "LAK": 21.4, "HSE06": 23.0}}, "run_times": ["r²SCAN single point with spin, and hyperfine couplings, in VASP (167 atoms): 1,967 s on 16 vCPUs (Intel Xeon).", "LAK single point with spin, and hyperfine couplings, in VASP (167 atoms): 2,341 s on 16 vCPUs (Intel Xeon).", "HSE06 single point with spin, and hyperfine couplings, in VASP (167 atoms): 3,741 s on 32 vCPUs (AMD EPYC)."]}